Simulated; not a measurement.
{"formula": "Sr2Mg3F10", "space_group": "C2/m", "property": "orbital make-up of the electronic states", "method": {"name": "r²SCAN, with Löwdin's projections of the states", "program": "our DFT code", "known_error": "In our tests on 61 crystals, our DFT code and VASP agreed within 0.05 eV on a centre and 1 point on a share nine times in ten, but another choice of orbitals often changes a share by 10 to 60% of itself, and typically moves a centre by 0.1 eV, or by 0.3 for an early metal's d and 0.7 for a metal's p."}, "notes": ["Our DFT code projects the states on free atoms' orbitals, made orthogonal by Löwdin's method, and our own script averages over energy, so counts and shares are approximate.", "A shell's centre is the mean energy of the middle 80% of its filled states, over all its element's atoms, and its marks are the means around their 10% and 90% points. Its count includes its share of the bonds, so a formally empty shell has one too.", "What a shell has below the lowest energy that is counted, as in the 2s bands of N, O and F, is left out, so its count can be short.", "Energies are from the valence-band top, and states are counted down to −12 eV. A shell may have gaps between its marks, so its centre is a mean and needn't be a level. Weight in a distant band can pull a mark far out, and the centre too.", "The shares of the highest filled and the lowest empty state are means over any states that are degenerate with them. Those within 0.3 eV can differ, since a flatter band nearby can outweigh that state.", "The empty d shell of Sr is projected on for the shares, and not for the counts.", "The d shell of Sr is wide enough to take in part of the neighbours' states, so its weight in the filled states can be too high.", "The remaining notes are on the crystal's structure and ground state.", "The gap of a halide in r²SCAN is typically 25 to 35% too narrow, by our tests."], "caution": "Some of these results are doubtful; see the notes after them.", "structure": {"cell": {"a": 18.021, "b": 5.809, "c": 7.476, "beta": 111.17}, "sites": [["Sr", "4i", 0.114, 0, 0.7144], ["Sr", "4i", 0.2196, 0, 0.3238], ["Mg", "4g", 0, 0.2428, 0], ["Mg", "4i", 0.3217, 0, 0.9764], ["Mg", "4i", 0.4248, 0, 0.5429], ["F", "4e", 0.25, 0.25, 0], ["F", "4h", 0, 0.2692, 0.5], ["F", "4i", 0.0105, 0, 0.188], ["F", "4i", 0.2597, 0, 0.707], ["F", "4i", 0.3666, 0, 0.256], ["F", "4i", 0.4808, 0, 0.8173], ["F", "8j", 0.1141, 0.2358, 0.0387], ["F", "8j", 0.1505, 0.256, 0.4734]], "relaxed_in": "r²SCAN", "starting_structure": "a calculated one from the Alexandria database"}, "values": {"filled_shells": {"F 2p": {"electrons_per_atom": 5.8, "centre_eV": -1.51, "lower_mark_eV": -2.9, "upper_mark_eV": -0.4}}, "shares_within_0.3_eV_of_the_valence_band_top_percent": {"F 2p": 98, "Sr 4d": 1, "the rest": 1}, "shares_within_0.3_eV_of_the_conduction_band_bottom_percent": {"Sr 4d": 3, "F 2p": 1, "the rest": 96}, "shares_of_the_highest_filled_state_percent": {"F 2p": 99, "the rest": 1}, "shares_of_the_lowest_empty_state_percent": {"Sr 4d": 2, "the rest": 98}}, "ground_state": {"method": "r²SCAN", "program": "our DFT code", "energy_above_hull_meV_per_atom": 38, "magnetic_order": "none"}, "notes_on_the_results": {"notes": ["The rest of the states lies in shells that aren't named, such as most elements' outer s, or in no orbital, as between the atoms. At the conduction-band bottom it is so large that the named shells are a poor description. Most metals' empty p shells aren't projected on, so their neighbours' counts and shares take in part of that weight."]}, "run_times": {"this_property": ["Our DFT code, r²SCAN single point with density of states, 2 runs (30 atoms, 100 k-points, 800-point k-mesh for the density of states): 73 to 83 s each on 16 vCPUs (AMD EPYC).", "Of these, the runs added for the analysis of the shells (methods run: r²SCAN) used 22 vCPU-minutes.", "Of these, the runs added for the analysis of the band edges (methods run: r²SCAN) used 19 vCPU-minutes.", "A calculation may also rest on runs that weren't added for it."]}}